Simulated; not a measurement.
{"formula": "CsRbIn2Cl8", "space_group": "I-4", "property": "orbital make-up of the electronic states", "method": {"name": "r²SCAN+rVV10, with Löwdin's projections of the states", "program": "our DFT code", "known_error": "In our tests on 61 crystals, our DFT code and VASP agreed within 0.05 eV on a centre and 1 point on a share nine times in ten, but another choice of orbitals often changes a share by 10 to 60% of itself, and typically moves a centre by 0.1 eV, or by 0.3 for an early metal's d and 0.7 for a metal's p."}, "notes": ["Our DFT code projects the states on free atoms' orbitals, made orthogonal by Löwdin's method, and our own script averages over energy, so counts and shares are approximate.", "A shell's centre is the mean energy of the middle 80% of its filled states, over all its element's atoms, and its marks are the means around their 10% and 90% points. Its count includes its share of the bonds, so a formally empty shell has one too.", "Energies are from the valence-band top, and states are counted down to −17 eV. A shell may have gaps between its marks, so its centre is a mean and needn't be a level. Weight in a distant band can pull a mark far out, and the centre too.", "The shares of the highest filled and the lowest empty state are means over any states that are degenerate with them. Those within 0.3 eV can differ, since a flatter band nearby can outweigh that state.", "The rest of the states lies in shells that aren't named, such as most elements' outer s, or in no orbital, as between the atoms. Most metals' empty p shells aren't projected on, so their neighbours' counts and shares take in part of that weight.", "The empty d shell of Cs isn't projected on, so the other atoms' shares take in part of that weight.", "These states are calculated without spin–orbit coupling, which would split Cs 5p, In 5p and Rb 4p.", "The remaining notes are on the crystal's structure and ground state.", "The gap of a halide in r²SCAN+rVV10 is typically 25 to 35% too narrow, by our tests."], "values": {"filled_shells": {"Cs 5p": {"electrons_per_atom": 6.0, "centre_eV": -5.38, "lower_mark_eV": -5.4, "upper_mark_eV": -4.7}, "Rb 4p": {"electrons_per_atom": 6.0, "centre_eV": -8.1, "lower_mark_eV": -8.1, "upper_mark_eV": -8.1}, "In 5s": {"electrons_per_atom": 0.8, "centre_eV": -5.78, "lower_mark_eV": -13.7, "upper_mark_eV": -3.9}, "In 5p": {"electrons_per_atom": 1.3, "centre_eV": null, "lower_mark_eV": null, "upper_mark_eV": -1.7}, "Cl 3p": {"electrons_per_atom": 5.5, "centre_eV": -0.91, "lower_mark_eV": -2.6, "upper_mark_eV": -0.2}}, "shares_within_0.3_eV_of_the_valence_band_top_percent": {"Cl 3p": 98, "the rest": 1}, "shares_within_0.3_eV_of_the_conduction_band_bottom_percent": {"In 5s": 43, "Cl 3p": 27, "the rest": 30}, "shares_of_the_highest_filled_state_percent": {"Cl 3p": 99, "the rest": 1}, "shares_of_the_lowest_empty_state_percent": {"In 5s": 40, "Cl 3p": 23, "the rest": 37}}, "structure": {"cell": {"a": 7.131, "c": 15.53}, "sites": [["Cs", "2a", 0, 0, 0], ["Rb", "2c", 0, 0.5, 0.25], ["In", "2b", 0, 0, 0.5], ["In", "2d", 0, 0.5, 0.75], ["Cl", "8g", 0.1477, 0.2327, 0.4133], ["Cl", "8g", 0.163, 0.7281, 0.8332]], "relaxed_in": "r²SCAN+rVV10", "starting_structure": "a calculated one from the Alexandria database"}, "ground_state": {"method": "r²SCAN+rVV10", "program": "our DFT code", "energy_above_hull_meV_per_atom": 52, "magnetic_order": "none"}, "notes_on_the_results": {"notes": ["Part of In 5p lies far down, among the s bands, which pull its lower mark down to −14.1 eV, and can pull its centre too, which comes out at −5.85 eV, so neither is given as a value.", "The highest energy at which Cs 5p holds most of the states is −5.32 eV, and the next band begins 1.10 eV above that. The highest energy at which Rb 4p holds most of the states is −8.07 eV, and the next band begins 2.60 eV above that."]}, "run_times": {"this_property": ["Our DFT code, r²SCAN+rVV10 single point with density of states (12 atoms, 4×4×4 k-mesh, 9×9×9 k-mesh for the density of states): 29 s on 16 vCPUs (AMD EPYC)."]}}